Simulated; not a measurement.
{"formula": "Sr3CoRu2O9", "space_group": "P-3m1", "property": "magnetic ground state among collinear orders", "method": {"name": "r²SCAN+U (U = 2.3 eV on Co)", "program": "dft", "known_error": "On oxides and halides with a U in our tests, it told rightly whether a magnet has a net moment or is an antiferromagnet in 158 of 184, missed measured ordered moments by 0.3 μB on average, and gave an order to 10 of 11 that really have none. Its competing phases and elements may have used any of our builds. Put on one zero, their energies agreed within 0.13 meV per atom in nine of ten, but about one magnetic run in fifty ended in another state."}, "notes": ["The moments are spins alone, and a site's is that within a sphere whose radius is about 0.4 of its atom's shortest bond. That holds only a third to three quarters of a 4d or 5d ion's spin.", "A label such as O2 counts that element's sites, in the structure's order."], "caution": "Some of these results are doubtful; see the notes after them.", "values": {"magnetic_order": "antiferromagnetic", "kind_of_order_is_decided_in_this_method": true, "net_moment_μB_per_formula_unit": 0.0, "site_moments_μB": {"Co": [2.62, -2.62], "Ru": [1.44, -1.44], "O2": [0.18, -0.18]}, "list_of_orders": [{"order": "the ground state's order (spins opposed in none of the Co–Ru pairs at 3.92 Å and all of the Ru–Ru pairs at 4.00 Å)", "energy_meV_per_magnetic_atom": -57}, {"order": "spins opposed in half of the Co–Ru pairs at 3.92 Å and all of the Ru–Ru pairs at 4.00 Å", "energy_meV_per_magnetic_atom": -35}, {"order": "spins opposed in 1/3 of the Co–Ru pairs at 3.92 Å and 2/3 of the Ru–Ru pairs at 4.00 Å", "energy_meV_per_magnetic_atom": -35}, {"order": "parallel spins", "energy_meV_per_magnetic_atom": 0}, {"order": "spins opposed in all of the Co–Ru pairs at 3.92 Å and all of the Ru–Ru pairs at 4.00 Å", "energy_meV_per_magnetic_atom": 8.3}, {"order": "Co opposed to Ru (spins opposed in all of the Co–Ru pairs at 3.92 Å and none of the Ru–Ru pairs at 4.00 Å)", "energy_meV_per_magnetic_atom": 85}]}, "structure": {"cell": {"a": 5.566, "c": 6.826}, "sites": [["Sr", "1a", 0, 0, 0], ["Sr", "2d", "1/3", "2/3", 0.3393], ["Co", "1b", 0, 0, 0.5], ["Ru", "2d", "1/3", "2/3", 0.8303], ["O", "3e", 0.5, 0, 0], ["O", "6i", 0.171, 0.829, 0.6729]], "relaxed_in": "r²SCAN+U (U = 2.3 eV on Co)", "starting_structure": "a calculated one from the Alexandria database"}, "ground_state": {"method": "r²SCAN+U", "program": "dft", "energy_above_hull_meV_per_atom": 0}, "notes_on_the_results": {"notes": ["By their coarse meshes of k-points, the list's energies can be several meV off.", "Spins are parallel out to 3.93 Å, and opposed in all of the Ru–Ru pairs at 3.96 Å and in none at 5.54 Å. The spins form (001) layers 2.3 Å apart, three up and three down. The pairs that O bridges at over 140° are Co–O–Ru at 3.93 Å (179°), all parallel; and Ru–O–Ru at 3.96 Å (180°), all opposed.", "This is the lowest state found from ten collinear starts. The list's distances and energies, per Co or Ru atom, are from rougher runs with fewer k-points, on the structure relaxed from parallel spins. With the two compared states relaxed and with the full k-points, this state lies 63 meV per Co or Ru atom below parallel spins. The list leaves out further states, from −22 up.", "The electrons with a U may settle in several states, and this is the lowest that a search found in this cell. The orbitals with a U have less symmetry than the starting structure, and the atoms were free to follow. A run that starts from free atoms' orbitals, with high parallel spins, ends instead in a metal. That lies 38 meV per atom above the lowest state that a search of the orbitals finds, with both on a starting guess that a learned potential had relaxed and DFT hadn't.", "The crystal has moments on Ru, which has no U, and in our tests on such compounds the gap in r²SCAN+U was typically a third of HSE06's.", "The ground state leaves out spin–orbit coupling, which is strong on Ru, and can change or remove the moments, and with them the order and any gap."]}}